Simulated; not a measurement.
{"step": "Co(tmeda)Cl2* → Co(tmeda)Cl* + Cl*", "covered_by": "Si*, 24 in the cell, or 16.1 a nm²", "abbreviations": {"tmeda": "tetramethylethylenediamine, C6H16N2"}, "face": "CoSi₂(111)", "about": "Part of a network of reactions for the thermal atomic layer deposition of CoSi2 on itself. The slab was cut from the crystal at rev-vdW-DF2's lattice (a = 5.349 Å), and is 10.7 Å thick, with its lowest 50% of atoms held and Si outermost. In rev-vdW-DF2 it had the lowest surface energy of 18 endings of 9 low-index faces that aren't polar, each in its smallest cell, at chemical potentials midway between those of the film's equilibria with its two neighbouring solids. In rev-vdW-DF2's tests of this slab with Cl, CO and an adatom, a finer k-mesh than the energies' moved an energy of adsorption by up to 0.02 eV (1.6%), a wider cell (where the site was the same) by 0.01 eV (1.2%), and more held layers by 0.09 eV (7.5%), where the percentages are of those energies' mean size.", "method": "Plane-wave PAW DFT in our DFT code. rev-vdW-DF2 made the structures and vibrations, from starts that learned potentials proposed, and r²SCAN+rVV10, optB88-vdW and RPBE are single points on those structures. optB88-vdW is close kin to rev-vdW-DF2, so their agreement shows little. RPBE has no dispersion, so it binds large fragments too weakly, to the slab and to each other. A star marks what is adsorbed. Energies are electronic, with no zero-point energy unless they say so. PET-MAD ran with D3 dispersion. The slab is Co48Si96, with its lowest 72 atoms held, in a cell of 1.49 nm² by 32.5 Å, with a dipole correction. Its k-mesh is 2×2 shifted for structures and 3×3 shifted for energies, which are extrapolated from a Gaussian smearing of 0.2 eV. Each energy had a search for lower electronic states. rev-vdW-DF2's also tested for a magnet, and the other methods have spin only where it found one. In a bond or a structure the slab's atoms are marked (s) and the layer's (l), and z is from the slab's highest atom under the layer alone. Atoms count as bonded within 1.22 times the sum of their covalent radii plus 0.1 Å, and hollows of different stacking aren't told apart. Wavenumbers are with the slab held still, so by the reduced mass the stretch of a bond to one of its atoms is too low, by up to about half where that atom is much the lighter. The layer is held still too, so the stretch of a heavy atom's bond to one of its light atoms can be several times too low. The layer serves as the surface. Its atoms stay near their places in the lowest arrangement found in which all touch the slab, and none of the slab's moves by over about 1.8 Å. Each energy is taken against that layer alone. Whatever the equation names is added to the whole layer. Whether such a layer would form, or last at a process's temperature, isn't tested here. Each reactant and product is at its lowest found, in a cell of its own with the whole layer.", "the_layer_alone_in_rev-vdW-DF2": {"copies_by_their_bonds": {"Si to 1 Si": 12, "Si to 1 Co and 3 Si": 12}, "contacts_of_bonding_length_between_copies": {"Si–Si": 36}}, "search": "The learned potential PET-MAD began 18 scans and 40 guesses with the bonds half made, and refined the lowest. DFT tried 3 of its lowest paths, and a lower one may exist. Moves between sites are taken to be faster than the step.", "known_errors": ["Against 15 barriers of small molecules on Ru, Rh, Ir and NiAl, derived from measurements (three are those of functionals that match molecular beams, one of them RPBE), the mean absolute error was 0.41 eV (46% of the mean size) in rev-vdW-DF2, 0.50 (55%) in r²SCAN+rVV10, 0.35 (39%) in optB88-vdW and 0.16 (18%) in RPBE. On average rev-vdW-DF2 put the 7 from the gas 0.56 eV (77%) too low, the 5 splittings on the surface 0.29 eV (31%) too low and the 3 recombinations 0.28 eV (22%) too high. In rev-vdW-DF2, 29 differences between them of over 0.2 eV (0.87 on average) were 58% off, and 86% had the right sign. So rev-vdW-DF2 missed our pass mark (0.2 eV and 25%, with differences under 50% off and 85% right in sign). RPBE met it. Trends between faces are barely tested. No measured case had a halogen, a precursor or a large ligand, or was on Mo or a silicide.", "In all 26 whole reactions that were checked against tabulated enthalpies (of metal halides, carbonyls and RuO₄), all four methods put the way from the gaseous precursor to the film too far uphill, by a mean 1.6 to 1.9 eV a molecule (47% to 57% of the mean size). Their spread doesn't show this error, and how it's shared among the steps is unknown.", "That check is of clean faces. Among spectators only two values were checked, water's binding among O on Ru and CO's barrier to burning among O on Rh (with 0.44 of a layer, against the measured 0.5), and the mean absolute error was 0.18 eV (20% of the mean size) in rev-vdW-DF2, 0.33 (37%) in r²SCAN+rVV10, 0.18 (21%) in optB88-vdW and 0.27 (30%) in RPBE. These are too few for a pass.", "A lower arrangement may exist. A fragment that is no step's reactant has seldom had such a start.", "Of 161 random states and tops on covered faces, a search twice as long from another seed found one lower by over 0.1 eV for 29 (18%), by 1.12 eV at most, and only a higher one for 25. It found one for 1 of the 2 that had none.", "In 14 random cases with no spin in the narrower cells, VASP's r²SCAN+rVV10 gave the saddles' heights over their two ends within 0.008 eV of this program's on average (1.0% of their mean size), and 0.04 eV at worst."], "outcome": "On the lowest proposed path DFT found no saddle, and its start relaxed straight to the products. The top is no stationary point: DFT relaxed it with its reacting coordinates held where PET-MAD's path was highest, and with springs on any other bond within the adsorbate that was about to part.", "top_above_the_free_molecule_eV": {"covered": {"rev-vdW-DF2": -2.07, "r²SCAN+rVV10": -1.96, "optB88-vdW": -2.15, "RPBE": -0.08, "range": "2.07 eV, 132% of their mean size (0.19 eV without RPBE)", "signs": "agree"}, "clean": {"rev-vdW-DF2": -2.26, "r²SCAN+rVV10": -2.23, "optB88-vdW": -2.25, "RPBE": -0.23}}, "in_rev-vdW-DF2": {"apart": {}, "along_the_path": {"top": {"eV_against_the_top_on_the_structures_mesh": 0.0, "parting_Co1–Cl27_Å": 2.49, "bonded": "Co to 2 Si; Cl to 1 Si (×2)"}, "after": {"eV_against_the_top_on_the_structures_mesh": -0.33, "parting_Co1–Cl27_Å": 3.97, "bonded": "Co to 2 Si; Cl to 1 Si (×2)"}}, "at_the_top": {"bonds_to_the_slab_Å": {"Co1–Si(l)": [2.43, 2.44], "Cl26–Si(l)": [2.18], "Cl27–Si(l)": [2.19]}, "own_bonds_Å": {"Co1–N6": 2.18, "C2–N6": 1.49, "N6–C7": 1.49, "N6–C11": 1.49, "C11–C14": 1.52, "Co1–N17": 2.21, "C14–N17": 1.49, "N17–C18": 1.48, "N17–C22": 1.48, "Co1–Cl26": 2.53, "Co1–Cl27": 2.49}, "bader_charge_e": -0.7, "bader_charges_e": {"Co1": 0.54, "C2": 0.29, "N6": -0.92, "C7": 0.29, "C11": 0.3, "C14": 0.31, "N17": -0.93, "C18": 0.29, "C22": 0.3, "Cl26": -0.72, "Cl27": -0.71}, "work_function_eV": {"the_layer_alone": 5.13, "with_it": 3.51}, "moment_of_the_cell_μB": 1.41, "structure_Å": "Co1 0.00 0.00 4.37; C2 -1.26 2.20 6.19; H3 -1.14 2.94 7.00; H4 -2.06 1.50 6.45; H5 -1.55 2.72 5.26; N6 0.02 1.48 5.97; C7 1.05 2.55 5.84; H8 2.04 2.11 5.66; H9 0.79 3.20 4.99; H10 1.08 3.16 6.76; C11 0.34 0.65 7.16; H12 0.13 1.22 8.09; H13 1.42 0.45 7.15; C14 -0.44 -0.65 7.16; H15 -1.52 -0.44 7.09; H16 -0.27 -1.20 8.11; N17 -0.07 -1.50 6.00; C18 -1.09 -2.57 5.84; H19 -2.07 -2.14 5.60; H20 -0.79 -3.23 5.01; H21 -1.16 -3.17 6.76; C22 1.21 -2.20 6.27; H23 1.99 -1.49 6.55; H24 1.53 -2.74 5.37; H25 1.07 -2.92 7.10; Cl26 -2.53 0.00 4.42; Cl27 2.49 -0.04 4.48; Si(l) 0.00 -1.71 2.63; Si(l) -0.01 1.70 2.63; Si(l) -3.27 0.00 2.37; Si(l) 3.21 0.00 2.41"}}, "notes": ["Co(tmeda)Cl2* has no energy on this layer, as no state was found in which both stay whole.", "The two faces' tops are bound in unlike ways, so their difference includes a change of path."], "run_times": ["a search for a fragment's layers with the learned potential PET-MAD (179 atoms): 16,302 s on 16 vCPUs (Intel Xeon).", "anneals by molecular dynamics, and relaxations with a learned potential, and not DFT (168 atoms): 153 s on one shared H100.", "relaxations with a learned potential, and not DFT (168 atoms): 1 s on one shared H100.", "rev-vdW-DF2 relaxation of a slab in our DFT code, 2 runs (168 atoms): 102 to 139 s each on 16 vCPUs (AMD EPYC).", "rev-vdW-DF2 single point on a slab in our DFT code, with a search for lower electronic states, 3 runs (168 atoms): 45 to 819 s each on 16 vCPUs (AMD EPYC, Intel Xeon).", "a search for a fragment's poses with the learned potential PET-MAD (195 atoms): 4,820 s on 16 vCPUs (Intel Xeon).", "a search for a step's saddles with the learned potential PET-MAD (195 atoms): 2,912 s on 16 vCPUs (AMD EPYC).", "rev-vdW-DF2 search for a saddle and its ends in our DFT code, with the learned potential PET-MAD choosing the steps (195 atoms): 13,328 s on 16 vCPUs (Intel Xeon).", "r²SCAN+rVV10 single point on a slab in our DFT code, with a search for lower electronic states (168 atoms): 731 s on 16 vCPUs (Intel Xeon).", "optB88-vdW single point on a slab in our DFT code, with a search for lower electronic states (168 atoms): 122 s on 16 vCPUs (AMD EPYC).", "RPBE single point on a slab in our DFT code, with a search for lower electronic states (168 atoms): 120 s on 16 vCPUs (AMD EPYC).", "rev-vdW-DF2 single point on a slab in our DFT code, with a search for lower electronic states (195 atoms): 463 s on 32 vCPUs (AMD EPYC).", "r²SCAN+rVV10 single point on a slab in our DFT code, with a search for lower electronic states (195 atoms): 576 s on 32 vCPUs (AMD EPYC).", "optB88-vdW single point on a slab in our DFT code, with a search for lower electronic states (195 atoms): 1,224 s on 32 vCPUs (Intel Xeon).", "RPBE single point on a slab in our DFT code, with a search for lower electronic states (195 atoms): 912 s on 32 vCPUs (Intel Xeon).", "rev-vdW-DF2 force constants of an adsorbate by finite differences in our DFT code, 5 runs (195 atoms): 2,017 to 3,570 s each on 16 vCPUs (AMD EPYC, Intel Xeon)."]}